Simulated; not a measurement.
{"series": "A molecule breaks one of a surface atom's bonds (the etchant: HF; the proton's relay: none; the surface: Si₀.₅Ge₀.₅(100)-(2×1), with one F on each dimer atom; the site: 1; the atom's end groups: F; the atom's bonds to the solid: 3; the kind of bond: one to the solid)", "what_changes": "the bond", "about": "These values are gathered from the members' own records, and the series may have further members that aren't given here. A pair of members is compared in the methods that have both. The methods disagree on it if two put it in opposite orders, each by more than any stated margin, and it's otherwise too close to tell if one is within that margin. Signs are counted likewise. A percentage is null where the mean size is within the margin. Agreement between methods doesn't show that they're right.", "quantities": [{"quantity": "the barrier from the lowest earlier minimum on the surface to the saddle, in eV", "methods_and_checks": ["Plane-wave PAW DFT on slabs in the DFT code, with no zero-point terms. A learned potential proposed the structures, r²SCAN+rVV10 converged them, and any other method is a single point on those. Where 17 saddles from the same search were set against experiments, mostly for small molecules on silicon and metals, r²SCAN+rVV10's energy from the gas was off by 0.38 eV on average (70% of their mean size), and too low in 16. Against seven measured activation energies of eliminations from silanes, halodisilanes and germanes in the gas, r²SCAN+rVV10 with zero-point terms was off by 0.18 eV on average (8%), and missed our mark on the changes between like reactions (0.28 eV off, or about 100% of their mean size). On those molecules ωB97M-V (7%) and CCSD(T) (5%) met our marks. The highest step of one atom's removal didn't predict the measured activation energies of eight whole etches of Si and SiO₂, and missed our mark. Three of those, all by halogens or their atoms, had a stage for which no path to a stable product was found, and the other five were off by 0.8 eV on average (about 80%). RPBE has no dispersion term, so can put a state that dispersion binds, as it does a large adsorbed molecule, far too high. The methods' agreement is therefore also counted without it."], "members": [{"member": "to *Ge (a back bond)", "note": "Its own record lists a doubt.", "r²SCAN+rVV10": 1.69, "HSE06-D3(BJ)": 1.84, "rev-vdW-DF2": 1.61, "RPBE": 1.63, "ωB97M-V": 1.9}, {"member": "to *SiF (a dimer bond)", "note": "Its own record lists a doubt.", "r²SCAN+rVV10": 1.69, "HSE06-D3(BJ)": 1.72, "rev-vdW-DF2": 1.54, "RPBE": 1.56, "ωB97M-V": 1.85}], "agreement": {"margin": 0.03, "all methods but RPBE": {"on_each_member's_sign": {"agree": 2, "disagree": 0}, "on_each_pair's_order": {"agree": 0, "disagree": 0, "too_close_to_tell": 1}}, "all methods": {"on_each_member's_sign": {"agree": 2, "disagree": 0}, "on_each_pair's_order": {"agree": 0, "disagree": 0, "too_close_to_tell": 1}}, "HSE06-D3(BJ) against r²SCAN+rVV10": {"on_each_member's_sign": {"agree": 2, "disagree": 0}, "on_each_pair's_order": {"agree": 0, "disagree": 0, "too_close_to_tell": 1}, "mean_difference": 0.09, "mean_absolute_difference_as_percent_of_the_mean_size": 5.3, "mean_absolute_difference_in_changes_between_members_as_percent_of_their_mean_size": null}, "rev-vdW-DF2 against r²SCAN+rVV10": {"on_each_member's_sign": {"agree": 2, "disagree": 0}, "on_each_pair's_order": {"agree": 0, "disagree": 0, "too_close_to_tell": 1}, "mean_difference": -0.115, "mean_absolute_difference_as_percent_of_the_mean_size": 6.8, "mean_absolute_difference_in_changes_between_members_as_percent_of_their_mean_size": null}, "ωB97M-V against r²SCAN+rVV10": {"on_each_member's_sign": {"agree": 2, "disagree": 0}, "on_each_pair's_order": {"agree": 0, "disagree": 0, "too_close_to_tell": 1}, "mean_difference": 0.185, "mean_absolute_difference_as_percent_of_the_mean_size": 10.9, "mean_absolute_difference_in_changes_between_members_as_percent_of_their_mean_size": null}, "RPBE against r²SCAN+rVV10": {"on_each_member's_sign": {"agree": 2, "disagree": 0}, "on_each_pair's_order": {"agree": 0, "disagree": 0, "too_close_to_tell": 1}, "mean_difference": -0.095, "mean_absolute_difference_as_percent_of_the_mean_size": 5.6, "mean_absolute_difference_in_changes_between_members_as_percent_of_their_mean_size": null}}}, {"quantity": "the largest rise on the whole way from the reactants to the products, any desorption included, in eV", "methods_and_checks": ["Plane-wave PAW DFT on slabs in the DFT code, with no zero-point terms. A learned potential proposed the structures, r²SCAN+rVV10 converged them, and any other method is a single point on those. Where 17 saddles from the same search were set against experiments, mostly for small molecules on silicon and metals, r²SCAN+rVV10's energy from the gas was off by 0.38 eV on average (70% of their mean size), and too low in 16. Against seven measured activation energies of eliminations from silanes, halodisilanes and germanes in the gas, r²SCAN+rVV10 with zero-point terms was off by 0.18 eV on average (8%), and missed our mark on the changes between like reactions (0.28 eV off, or about 100% of their mean size). On those molecules ωB97M-V (7%) and CCSD(T) (5%) met our marks. The highest step of one atom's removal didn't predict the measured activation energies of eight whole etches of Si and SiO₂, and missed our mark. Three of those, all by halogens or their atoms, had a stage for which no path to a stable product was found, and the other five were off by 0.8 eV on average (about 80%). RPBE has no dispersion term, so can put a state that dispersion binds, as it does a large adsorbed molecule, far too high. The methods' agreement is therefore also counted without it."], "members": [{"member": "to *Ge (a back bond)", "note": "Its own record lists a doubt.", "r²SCAN+rVV10": 1.69, "HSE06-D3(BJ)": 1.84, "rev-vdW-DF2": 1.61, "RPBE": 1.63, "ωB97M-V": 1.9}, {"member": "to *SiF (a dimer bond)", "note": "Its own record lists a doubt.", "r²SCAN+rVV10": 1.69, "HSE06-D3(BJ)": 1.72, "rev-vdW-DF2": 1.54, "RPBE": 1.56, "ωB97M-V": 1.85}], "agreement": {"margin": 0.03, "all methods but RPBE": {"on_each_member's_sign": {"agree": 2, "disagree": 0}, "on_each_pair's_order": {"agree": 0, "disagree": 0, "too_close_to_tell": 1}}, "all methods": {"on_each_member's_sign": {"agree": 2, "disagree": 0}, "on_each_pair's_order": {"agree": 0, "disagree": 0, "too_close_to_tell": 1}}, "HSE06-D3(BJ) against r²SCAN+rVV10": {"on_each_member's_sign": {"agree": 2, "disagree": 0}, "on_each_pair's_order": {"agree": 0, "disagree": 0, "too_close_to_tell": 1}, "mean_difference": 0.09, "mean_absolute_difference_as_percent_of_the_mean_size": 5.3, "mean_absolute_difference_in_changes_between_members_as_percent_of_their_mean_size": null}, "rev-vdW-DF2 against r²SCAN+rVV10": {"on_each_member's_sign": {"agree": 2, "disagree": 0}, "on_each_pair's_order": {"agree": 0, "disagree": 0, "too_close_to_tell": 1}, "mean_difference": -0.115, "mean_absolute_difference_as_percent_of_the_mean_size": 6.8, "mean_absolute_difference_in_changes_between_members_as_percent_of_their_mean_size": null}, "ωB97M-V against r²SCAN+rVV10": {"on_each_member's_sign": {"agree": 2, "disagree": 0}, "on_each_pair's_order": {"agree": 0, "disagree": 0, "too_close_to_tell": 1}, "mean_difference": 0.185, "mean_absolute_difference_as_percent_of_the_mean_size": 10.9, "mean_absolute_difference_in_changes_between_members_as_percent_of_their_mean_size": null}, "RPBE against r²SCAN+rVV10": {"on_each_member's_sign": {"agree": 2, "disagree": 0}, "on_each_pair's_order": {"agree": 0, "disagree": 0, "too_close_to_tell": 1}, "mean_difference": -0.095, "mean_absolute_difference_as_percent_of_the_mean_size": 5.6, "mean_absolute_difference_in_changes_between_members_as_percent_of_their_mean_size": null}}}, {"quantity": "the saddle's energy from the gas, in eV", "methods_and_checks": ["Plane-wave PAW DFT on slabs in the DFT code, with no zero-point terms. A learned potential proposed the structures, r²SCAN+rVV10 converged them, and any other method is a single point on those. Where 17 saddles from the same search were set against experiments, mostly for small molecules on silicon and metals, r²SCAN+rVV10's energy from the gas was off by 0.38 eV on average (70% of their mean size), and too low in 16. Against seven measured activation energies of eliminations from silanes, halodisilanes and germanes in the gas, r²SCAN+rVV10 with zero-point terms was off by 0.18 eV on average (8%), and missed our mark on the changes between like reactions (0.28 eV off, or about 100% of their mean size). On those molecules ωB97M-V (7%) and CCSD(T) (5%) met our marks. The highest step of one atom's removal didn't predict the measured activation energies of eight whole etches of Si and SiO₂, and missed our mark. Three of those, all by halogens or their atoms, had a stage for which no path to a stable product was found, and the other five were off by 0.8 eV on average (about 80%). RPBE has no dispersion term, so can put a state that dispersion binds, as it does a large adsorbed molecule, far too high. The methods' agreement is therefore also counted without it."], "members": [{"member": "to *Ge (a back bond)", "note": "Its own record lists a doubt.", "r²SCAN+rVV10": 1.11, "HSE06-D3(BJ)": 1.38, "rev-vdW-DF2": 1.11, "RPBE": 1.51, "ωB97M-V": 1.34}, {"member": "to *SiF (a dimer bond)", "note": "Its own record lists a doubt.", "r²SCAN+rVV10": 1.11, "HSE06-D3(BJ)": 1.25, "rev-vdW-DF2": 1.05, "RPBE": 1.43, "ωB97M-V": 1.29}], "agreement": {"margin": 0.03, "all methods but RPBE": {"on_each_member's_sign": {"agree": 2, "disagree": 0}, "on_each_pair's_order": {"agree": 0, "disagree": 0, "too_close_to_tell": 1}}, "all methods": {"on_each_member's_sign": {"agree": 2, "disagree": 0}, "on_each_pair's_order": {"agree": 0, "disagree": 0, "too_close_to_tell": 1}}, "HSE06-D3(BJ) against r²SCAN+rVV10": {"on_each_member's_sign": {"agree": 2, "disagree": 0}, "on_each_pair's_order": {"agree": 0, "disagree": 0, "too_close_to_tell": 1}, "mean_difference": 0.205, "mean_absolute_difference_as_percent_of_the_mean_size": 18.5, "mean_absolute_difference_in_changes_between_members_as_percent_of_their_mean_size": null}, "rev-vdW-DF2 against r²SCAN+rVV10": {"on_each_member's_sign": {"agree": 2, "disagree": 0}, "on_each_pair's_order": {"agree": 0, "disagree": 0, "too_close_to_tell": 1}, "mean_difference": -0.03, "mean_absolute_difference_as_percent_of_the_mean_size": 2.7, "mean_absolute_difference_in_changes_between_members_as_percent_of_their_mean_size": null}, "ωB97M-V against r²SCAN+rVV10": {"on_each_member's_sign": {"agree": 2, "disagree": 0}, "on_each_pair's_order": {"agree": 0, "disagree": 0, "too_close_to_tell": 1}, "mean_difference": 0.205, "mean_absolute_difference_as_percent_of_the_mean_size": 18.5, "mean_absolute_difference_in_changes_between_members_as_percent_of_their_mean_size": null}, "RPBE against r²SCAN+rVV10": {"on_each_member's_sign": {"agree": 2, "disagree": 0}, "on_each_pair's_order": {"agree": 0, "disagree": 0, "too_close_to_tell": 1}, "mean_difference": 0.36, "mean_absolute_difference_as_percent_of_the_mean_size": 32.4, "mean_absolute_difference_in_changes_between_members_as_percent_of_their_mean_size": null}}}, {"quantity": "the adsorption energy, in eV", "methods_and_checks": ["Plane-wave PAW DFT on slabs in the DFT code, with no zero-point terms. A learned potential proposed the structures, r²SCAN+rVV10 converged them, and any other method is a single point on those. Where 17 saddles from the same search were set against experiments, mostly for small molecules on silicon and metals, r²SCAN+rVV10's energy from the gas was off by 0.38 eV on average (70% of their mean size), and too low in 16. Against seven measured activation energies of eliminations from silanes, halodisilanes and germanes in the gas, r²SCAN+rVV10 with zero-point terms was off by 0.18 eV on average (8%), and missed our mark on the changes between like reactions (0.28 eV off, or about 100% of their mean size). On those molecules ωB97M-V (7%) and CCSD(T) (5%) met our marks. The highest step of one atom's removal didn't predict the measured activation energies of eight whole etches of Si and SiO₂, and missed our mark. Three of those, all by halogens or their atoms, had a stage for which no path to a stable product was found, and the other five were off by 0.8 eV on average (about 80%). RPBE has no dispersion term, so can put a state that dispersion binds, as it does a large adsorbed molecule, far too high. The methods' agreement is therefore also counted without it."], "members": [{"member": "to *Ge (a back bond)", "note": "Its own record lists a doubt.", "r²SCAN+rVV10": -0.58, "HSE06-D3(BJ)": -0.47, "rev-vdW-DF2": -0.49, "RPBE": -0.13, "ωB97M-V": -0.56}, {"member": "to *SiF (a dimer bond)", "note": "Its own record lists a doubt.", "r²SCAN+rVV10": -0.58, "HSE06-D3(BJ)": -0.47, "rev-vdW-DF2": -0.49, "RPBE": -0.13, "ωB97M-V": -0.56}], "agreement": {"margin": 0.03, "all methods but RPBE": {"on_each_member's_sign": {"agree": 2, "disagree": 0}, "on_each_pair's_order": {"agree": 0, "disagree": 0, "too_close_to_tell": 1}}, "all methods": {"on_each_member's_sign": {"agree": 2, "disagree": 0}, "on_each_pair's_order": {"agree": 0, "disagree": 0, "too_close_to_tell": 1}}, "HSE06-D3(BJ) against r²SCAN+rVV10": {"on_each_member's_sign": {"agree": 2, "disagree": 0}, "on_each_pair's_order": {"agree": 0, "disagree": 0, "too_close_to_tell": 1}, "mean_difference": 0.11, "mean_absolute_difference_as_percent_of_the_mean_size": 19.0, "mean_absolute_difference_in_changes_between_members_as_percent_of_their_mean_size": null}, "rev-vdW-DF2 against r²SCAN+rVV10": {"on_each_member's_sign": {"agree": 2, "disagree": 0}, "on_each_pair's_order": {"agree": 0, "disagree": 0, "too_close_to_tell": 1}, "mean_difference": 0.09, "mean_absolute_difference_as_percent_of_the_mean_size": 15.5, "mean_absolute_difference_in_changes_between_members_as_percent_of_their_mean_size": null}, "ωB97M-V against r²SCAN+rVV10": {"on_each_member's_sign": {"agree": 2, "disagree": 0}, "on_each_pair's_order": {"agree": 0, "disagree": 0, "too_close_to_tell": 1}, "mean_difference": 0.02, "mean_absolute_difference_as_percent_of_the_mean_size": 3.4, "mean_absolute_difference_in_changes_between_members_as_percent_of_their_mean_size": null}, "RPBE against r²SCAN+rVV10": {"on_each_member's_sign": {"agree": 2, "disagree": 0}, "on_each_pair's_order": {"agree": 0, "disagree": 0, "too_close_to_tell": 1}, "mean_difference": 0.45, "mean_absolute_difference_as_percent_of_the_mean_size": 77.6, "mean_absolute_difference_in_changes_between_members_as_percent_of_their_mean_size": null}}}, {"quantity": "the reaction energy, in eV", "methods_and_checks": ["Plane-wave PAW DFT on slabs in the DFT code, with no zero-point terms. A learned potential proposed the structures, r²SCAN+rVV10 converged them, and any other method is a single point on those. Where 17 saddles from the same search were set against experiments, mostly for small molecules on silicon and metals, r²SCAN+rVV10's energy from the gas was off by 0.38 eV on average (70% of their mean size), and too low in 16. Against seven measured activation energies of eliminations from silanes, halodisilanes and germanes in the gas, r²SCAN+rVV10 with zero-point terms was off by 0.18 eV on average (8%), and missed our mark on the changes between like reactions (0.28 eV off, or about 100% of their mean size). On those molecules ωB97M-V (7%) and CCSD(T) (5%) met our marks. The highest step of one atom's removal didn't predict the measured activation energies of eight whole etches of Si and SiO₂, and missed our mark. Three of those, all by halogens or their atoms, had a stage for which no path to a stable product was found, and the other five were off by 0.8 eV on average (about 80%). RPBE has no dispersion term, so can put a state that dispersion binds, as it does a large adsorbed molecule, far too high. The methods' agreement is therefore also counted without it."], "members": [{"member": "to *Ge (a back bond)", "note": "Its own record lists a doubt.", "r²SCAN+rVV10": 0.02, "HSE06-D3(BJ)": 0.3, "rev-vdW-DF2": 0.14, "RPBE": 0.49, "ωB97M-V": 0.1}, {"member": "to *SiF (a dimer bond)", "note": "Its own record lists a doubt.", "r²SCAN+rVV10": -0.91, "HSE06-D3(BJ)": -0.64, "rev-vdW-DF2": -0.72, "RPBE": -0.21, "ωB97M-V": -0.93}], "agreement": {"margin": 0.03, "all methods but RPBE": {"on_each_member's_sign": {"agree": 1, "disagree": 0, "too_close_to_tell": 1}, "on_each_pair's_order": {"agree": 1, "disagree": 0}}, "all methods": {"on_each_member's_sign": {"agree": 1, "disagree": 0, "too_close_to_tell": 1}, "on_each_pair's_order": {"agree": 1, "disagree": 0}}, "HSE06-D3(BJ) against r²SCAN+rVV10": {"on_each_member's_sign": {"agree": 1, "disagree": 0, "too_close_to_tell": 1}, "on_each_pair's_order": {"agree": 1, "disagree": 0}, "mean_difference": 0.275, "mean_absolute_difference_as_percent_of_the_mean_size": 59.1, "mean_absolute_difference_in_changes_between_members_as_percent_of_their_mean_size": 1.1}, "rev-vdW-DF2 against r²SCAN+rVV10": {"on_each_member's_sign": {"agree": 1, "disagree": 0, "too_close_to_tell": 1}, "on_each_pair's_order": {"agree": 1, "disagree": 0}, "mean_difference": 0.155, "mean_absolute_difference_as_percent_of_the_mean_size": 33.3, "mean_absolute_difference_in_changes_between_members_as_percent_of_their_mean_size": 7.5}, "ωB97M-V against r²SCAN+rVV10": {"on_each_member's_sign": {"agree": 1, "disagree": 0, "too_close_to_tell": 1}, "on_each_pair's_order": {"agree": 1, "disagree": 0}, "mean_difference": 0.03, "mean_absolute_difference_as_percent_of_the_mean_size": 10.8, "mean_absolute_difference_in_changes_between_members_as_percent_of_their_mean_size": 10.8}, "RPBE against r²SCAN+rVV10": {"on_each_member's_sign": {"agree": 1, "disagree": 0, "too_close_to_tell": 1}, "on_each_pair's_order": {"agree": 1, "disagree": 0}, "mean_difference": 0.585, "mean_absolute_difference_as_percent_of_the_mean_size": 125.8, "mean_absolute_difference_in_changes_between_members_as_percent_of_their_mean_size": 24.7}}}]}